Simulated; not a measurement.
{"what": "the F 1s, Ga 2p, Zn 2p and O 1s XPS lines at a defect", "defect": "a vacancy of O", "passivant": "F", "place": "0.7 Å into the amorphous InGa₃Zn₂O₈ from interface 1, amorphous InGa₃Zn₂O₈ under amorphous HfO₂", "stack": "amorphous HfO₂ on amorphous InGa₃Zn₂O₈", "series": ["XPS lines: F at the O vacancy of amorphous InGa₃Zn₂O₈ in a stack of amorphous HfO₂ on amorphous InGa₃Zn₂O₈, by its depth at interface 1, amorphous InGa₃Zn₂O₈ under amorphous HfO₂", "XPS lines: F, at the vacancy that O257 leaves in a stack of amorphous HfO₂ on amorphous InGa₃Zn₂O₈, and in stacks made from the same glass, by the channel's share of In among In and Ga"], "model": "The clean cell has 260 atoms and is 11.0 × 11.0 Å in the plane. It repeats 14 Å of amorphous InGa₃Zn₂O₈ and 12 Å of amorphous HfO₂, with no vacuum. The periodic stack has 14 Å of amorphous InGa₃Zn₂O₈ and 12 Å of amorphous HfO₂, with two abrupt interfaces and no hydrogen. Both glasses were melted and quenched together, with walls to keep their cations from mixing, on the learned potential NEP89, and then annealed on the learned potential PET-MAD, while a restraint kept the layers from polarising along the normal. This one was chosen from 8 that r²SCAN relaxed, by their energies, gaps, built-in fields and odd coordinations. It was quenched as InGaZnO₄, and Ga then replaced half of the In, evenly in depth and on the sites with fewer neighbours. r²SCAN aged it by keeping whichever of 601 local disturbances lowered it, and relaxed its atoms and its period at a fixed area. The glass rearranged on that replacement, with atoms moving by up to 2.3 Å, so a site may have other neighbours than in the InGaZnO₄ stack. It is one model of many possible local structures.", "method": "XPS binding energies by ΔSCF in VASP 6.6.1, with plane waves to 420 eV and PAW potentials, in the screened hybrid HSE06, the meta-GGA r²SCAN and the GGA PBEsol, each self-consistent. A binding energy is the total energy with one core electron taken from one atom, less the ground state's, with the atoms held. The valence electrons relax about the hole. The hole is spherical and has no spin, and the other core electrons are frozen, so there are no multiplets, spin–orbit splittings, satellites or widths. The structures were relaxed beforehand in our DFT code's HSE06. The runs have the one k-point (¼, ¼, ¼). The electron leaves the cell, and the hole's periodic images are removed by this study's own solution of Komsa and Pasquarello's model, with the layers' calculated optical permittivities. That leaves a lone hole at its nearest interface, with the thick layer on each side going on for ever, and with any layer of under 8.5 Å between them as it is. No layer has free carriers. The defect has the lowest form that a search found near its site, from starts that were built by rule or proposed by learned potentials. It's named as it was built, and its bonds show what it became. Only a few of the added and near atoms have a hole. Most near ones were picked for a bond to an added atom or for the largest change of their potential in our DFT code, so they aren't typical. Each charge has the spin that a search for lower electronic states found in our DFT code, and keeps it with the hole. Of the charges that stayed at the defect, those given are up to three that HSE06 has lowest as the Fermi level crosses the upper half of the gap of amorphous InGa₃Zn₂O₈, with the one at its top, and the neutral one of a bare O vacancy. None under −4 was tried, and those over +4 only for some impurities and added protons. The defect's own images are removed by that model too, with static permittivities, and its cell is lined up with the clean stack at the far atoms. The PAW files are F, Ga_d, Hf_sv_GW, In_d, O and Zn. VASP's warning from BRMIX comes once, as a charged cell's run starts from neutral atoms' densities, and is harmless there. Where mixing didn't settle, a run went on by direct minimisation, and any error from FEXCP is that first try's.", "known_errors": "Against measurements, this study's HSE06 values (r²SCAN's at metals) were off on average by 0.32 eV (28.4%) in 55 shifts of atoms at interfaces or defects (with the right sign in 50 of the 51 of 0.3 eV or more), 0.33 eV (12.1%) in 16 shifts between layers (with the right sign in 16 of the 16 of 0.3 eV or more) and 0.42 eV (42% of a typical shift of 1 eV) in 38 lines counted from another element's or from a metal's Fermi level. Our marks are 25% with nine right signs in ten for each of the first two groups, and 0.5 eV for the third. By those, the first misses. Without GeO₂'s values, whose miss led us to change Ge's PAW file, the first group was 0.29 eV (26.6%) off, and the first misses. 49 more measured values have no calculated one. A measured peak's assignment to a bonding is itself often inferred, and some were measured on another shell, as Ga's and Ge's 3d. Of the shifts in the first two groups, Ga's 6 were 0.39 eV (55%) off, too small; O's 12 were 0.50 eV (32.1%) off. As a test of the frozen core, HSE06's shifts between gas molecules were set against all-electron ΔSCF in PySCF: F 1s was, on average over 9 shifts, 0.05 eV (3%) off, mostly too large; Ga 2p was, on average over 2 shifts, 0.08 eV (5%) too large; Zn 2p was, on average over 2 shifts, 0.07 eV (5%) too small; O 1s was, on average over 15 shifts, 0.02 eV (1%) off. In r²SCAN, a cell of twice the area moved six shifts in three clean stacks by up to 0.04 eV (4% of a shift of 1 eV), and a 4 × 4 mesh of k-points by up to 0.01. A shift between two layers includes this model's interface dipole. Its error can only be judged from the band offsets, which have the functional's own error too. Over this study's defects the size checks average 0.02, 0.03 and 0.07 eV at charges 0, ±1 and ±2 (about 9, 3 and 6% of the initial-state changes), though far-reaching forms have none. At ±3 and ±4, where few have one, the correction for the defect's images averages 0.4 eV (25%). No higher charge has one, so those are the least sure. ", "notes": ["With the defect in charge +1, 5 bonds beyond the defect's own atoms have formed or broken, so the changes include a rearrangement of the stack."], "conventions": "A shift is positive where the binding energy is higher, and counts from a layer's mean line in the clean stack: Ga 2p, Zn 2p and O 1s from that of the amorphous InGa₃Zn₂O₈ and O 1s from that of the amorphous HfO₂. A mean line is that of the layer's regular inner atoms, with their mean initial state and the mean screening of up to three of them. A shift's initial-state part is that of the core's Kohn–Sham level in the ground state, and its final-state part is the rest, which comes from how the hole is screened. Where both layers have an element, each atom's shift counts from the layer in which it lies. No shift between the two layers is given, since this model's interface dipole is probably far from a real stack's. Each binding energy is calculated as a difference from the same line in a gas, and put on an absolute scale by the measured F 1s at 694.23 eV in HF (as given in Huang, J. Chem. Theory Comput., 20, 7990, 2024), Zn 2p₃/₂ at 1029.1 eV in Zn (as given in J. Chem. Phys., 68, 696, 1978) and O 1s at 539.9 eV in H₂O (as given in Huang, J. Chem. Theory Comput., 20, 7990, 2024). A shift uses no measured value. The valence edge of amorphous InGa₃Zn₂O₈ is its bulk's, at the layer's middle in the clean stack, in each functional's own bands, and a crystal's includes spin–orbit coupling. Its distance from this cell's last filled level is our DFT code's, with r²SCAN's for PBEsol. A measurement from the Fermi level is higher by that level's height over the edge. An IAO charge is an atom's charge in our DFT code's intrinsic atomic orbitals, in HSE06, without the hole. Atoms keep their numbers in the clean stack. A depth counts from the plane that divides two layers, which an interface's own atoms can lie on either side of. Interface 1 is amorphous InGa₃Zn₂O₈ under amorphous HfO₂. Interface 2 is amorphous InGa₃Zn₂O₈ over amorphous HfO₂. Added atoms follow the last. A change is an atom's binding energy with the defect, less its own in the clean stack. Places in Å count from the defect's centre, with z across the layers.", "mean_lines_of_the_clean_stack": [{"line": "Ga 2p", "layer": "amorphous InGa₃Zn₂O₈", "inner_atoms": 17, "of_which_a_hole_counts_in_the_mean": 3, "shift_eV": "the zero", "Ga 2p binding energy from the valence edge of amorphous InGa₃Zn₂O₈, less that of gaseous GaCl₃ from the vacuum, eV": {"HSE06": -11.01, "r²SCAN": -10.26, "PBEsol": -10.03}, "standard_deviation_of_their_initial_state_shifts_in_PBEsol_eV": 0.29, "slope_of_the_layer's_initial_state_shifts_along_z_in_PBEsol_eV_per_nm": 0.4, "part of the line that is screening by the other layers, in the continuum model, eV": -0.01}, {"line": "Zn 2p", "layer": "amorphous InGa₃Zn₂O₈", "inner_atoms": 8, "of_which_a_hole_counts_in_the_mean": 3, "shift_eV": "the zero", "Zn 2p₃/₂ binding energy from the valence edge of amorphous InGa₃Zn₂O₈, eV": {"HSE06": 1019.11, "r²SCAN": 1019.8, "PBEsol": 1019.91}, "standard_deviation_of_their_initial_state_shifts_in_PBEsol_eV": 0.27, "slope_of_the_layer's_initial_state_shifts_along_z_in_PBEsol_eV_per_nm": 0.4, "part of the line that is screening by the other layers, in the continuum model, eV": -0.01}, {"line": "O 1s", "layer": "amorphous InGa₃Zn₂O₈", "inner_atoms": 45, "of_which_a_hole_counts_in_the_mean": 3, "shift_eV": "the zero", "O 1s binding energy from the valence edge of amorphous InGa₃Zn₂O₈, eV": {"HSE06": 528.02, "r²SCAN": 528.84, "PBEsol": 529.15}, "standard_deviation_of_their_initial_state_shifts_in_PBEsol_eV": 0.37, "slope_of_the_layer's_initial_state_shifts_along_z_in_PBEsol_eV_per_nm": 0.4, "part of the line that is screening by the other layers, in the continuum model, eV": -0.01}, {"line": "O 1s", "layer": "amorphous HfO₂", "inner_atoms": 43, "of_which_a_hole_counts_in_the_mean": 3, "shift_eV": "the zero", "standard_deviation_of_their_initial_state_shifts_in_PBEsol_eV": 0.21, "slope_of_the_layer's_initial_state_shifts_along_z_in_PBEsol_eV_per_nm": 0.06, "part of the line that is screening by the other layers, in the continuum model, eV": 0.01}], "the_same_atoms_in_the_clean_stack": [{"atom": "Ga11", "place": "1.1 Å into the amorphous InGa₃Zn₂O₈ from interface 1", "bonds_angstrom": {"O191": 1.781, "O78": 1.788, "O257": 1.826, "O130": 1.902}, "iao_charge": 1.04, "Ga 2p shift, eV": {"HSE06": -0.74, "r²SCAN": -0.68, "PBEsol": -0.63}, "parts_of_PBEsol's_shift_eV": {"initial_state": -0.58, "final_state": -0.05}}, {"atom": "Zn51", "place": "2.1 Å into the amorphous InGa₃Zn₂O₈ from interface 1", "bonds_angstrom": {"O257": 1.856, "O114": 2.007, "O209": 2.049, "O196": 2.08}, "iao_charge": 1.54, "Zn 2p shift, eV": {"HSE06": -0.05, "r²SCAN": -0.06, "PBEsol": -0.07}, "parts_of_PBEsol's_shift_eV": {"initial_state": -0.05, "final_state": -0.02}}, {"atom": "O191", "place": "1.8 Å into the amorphous InGa₃Zn₂O₈ from interface 1", "bonds_angstrom": {"Ga11": 1.781, "Zn41": 2.007, "In26": 2.082}, "bond_angles_degrees": [111, 114, 117], "iao_charge": -0.95, "O 1s shift, eV": {"HSE06": -0.53, "r²SCAN": -0.49, "PBEsol": -0.46}, "parts_of_PBEsol's_shift_eV": {"initial_state": -0.5, "final_state": 0.04}}], "with_the_defect": [{"charge": "+1", "net_spin_moment_mu_B": 0, "Fermi levels at which our DFT code's HSE06 has it lowest of the charges that stayed at the defect, in eV over the valence edge of amorphous InGa₃Zn₂O₈ where that layer comes nearest, in a gap of 2.86 eV": [0.0, 2.86], "place": "0.8 Å into the amorphous InGa₃Zn₂O₈ from interface 1", "new_bonds_angstrom": {"Ga11–F261": 1.92, "Zn51–F261": 1.96, "O64–Hf173": 2.13, "O89–Hf174": 2.26, "Hf174–F261": 2.6}, "broken_bonds_angstrom": {"O64–Hf180": 2.87, "O89–Hf173": 2.93, "O109–Hf147": 3.07}, "atoms_with_a_hole": [{"atom": "F261", "which": "added", "place": "0.8 Å into the amorphous InGa₃Zn₂O₈ from interface 1", "bonds_angstrom": {"Ga11": 1.922, "Zn51": 1.964, "Hf174": 2.602}, "bond_angles_degrees": [88, 118, 155], "iao_charge": -0.59, "F 1s binding energy from the valence edge of amorphous InGa₃Zn₂O₈, eV": {"HSE06": 683.37, "r²SCAN": 684.22, "PBEsol": 684.28}}, {"atom": "Ga11", "which": "bonded to the added F", "place": "1.1 Å into the amorphous InGa₃Zn₂O₈ from interface 1", "bonds_angstrom": {"O191": 1.754, "O78": 1.769, "O130": 1.826, "F261": 1.922}, "iao_charge": 1.1, "Ga 2p shift, eV": {"HSE06": 0.09, "r²SCAN": 0.11, "PBEsol": 0.1}, "parts_of_PBEsol's_shift_eV": {"initial_state": 0.05, "final_state": 0.05}, "change_eV": {"HSE06": 0.83, "r²SCAN": 0.79, "PBEsol": 0.72}, "parts_of_PBEsol's_change_eV": {"initial_state": 0.63, "final_state": 0.09}}, {"atom": "Zn51", "which": "bonded to the added F", "place": "2.3 Å into the amorphous InGa₃Zn₂O₈ from interface 1", "bonds_angstrom": {"F261": 1.964, "O209": 2.018, "O114": 2.024, "O196": 2.044}, "iao_charge": 1.56, "Zn 2p shift, eV": {"HSE06": 0.69, "r²SCAN": 0.65, "PBEsol": 0.55}, "parts_of_PBEsol's_shift_eV": {"initial_state": 0.31, "final_state": 0.24}, "change_eV": {"HSE06": 0.74, "r²SCAN": 0.71, "PBEsol": 0.62}, "parts_of_PBEsol's_change_eV": {"initial_state": 0.36, "final_state": 0.26}}, {"atom": "O191", "which": "3.0 Å from the defect's centre", "place": "1.8 Å into the amorphous InGa₃Zn₂O₈ from interface 1", "bonds_angstrom": {"Ga11": 1.754, "Zn41": 2.003, "In26": 2.079}, "bond_angles_degrees": [114, 118, 121], "iao_charge": -0.94, "O 1s shift, eV": {"HSE06": -0.09, "r²SCAN": -0.07, "PBEsol": -0.08}, "parts_of_PBEsol's_shift_eV": {"initial_state": -0.2, "final_state": 0.12}, "change_eV": {"HSE06": 0.43, "r²SCAN": 0.42, "PBEsol": 0.38}, "parts_of_PBEsol's_change_eV": {"initial_state": 0.3, "final_state": 0.08}}], "near_atoms_angstrom": {"F261": [0.0, 0.0, 0.0], "Ga11": [-1.44, 1.23, -0.33], "Zn51": [1.2, -0.43, -1.5], "Hf174": [-0.8, -0.11, 2.47], "O130": [-1.74, 1.36, 1.46], "O78": [-2.51, 0.11, -1.19], "O210": [-0.29, -1.98, 2.01], "O114": [2.27, -1.75, -0.4], "O191": [-0.78, 2.72, -0.97], "O117": [0.98, 0.91, 2.69], "O95": [0.06, 0.66, -3.2], "Hf161": [1.41, -3.07, 1.21], "O209": [1.21, -1.91, -2.86], "In28": [-2.64, -1.91, -1.72], "O113": [3.61, 0.33, 0.87], "O196": [2.87, 0.25, -2.46], "In26": [0.37, 2.73, -2.7]}, "PBEsol's initial-state changes of the near atoms' lines, with no hole, eV": {"Ga11 2p": 0.63, "Zn51 2p": 0.36, "Hf174 4f": 0.32, "O130 1s": 0.28, "O78 1s": 0.3, "O210 1s": 0.13, "O114 1s": 0.32, "O191 1s": 0.3, "O117 1s": 0.0, "O95 1s": 0.4, "Hf161 4f": 0.15, "O209 1s": 0.14, "In28 3d": 0.13, "O113 1s": 0.15, "O196 1s": 0.17, "In26 3d": 0.17}}], "agreement_of_the_functionals_on_the_changes": {"margin": 0.1, "all methods": {"on_each_atom's_sign": {"agree": 3, "disagree": 0}, "on_each_pair's_order": {"agree": 2, "disagree": 0, "too_close_to_tell": 1}}, "r²SCAN against HSE06": {"on_each_atom's_sign": {"agree": 3, "disagree": 0}, "on_each_pair's_order": {"agree": 2, "disagree": 0, "too_close_to_tell": 1}, "mean_difference": -0.0267, "mean_absolute_difference_as_percent_of_the_mean_size": 4.0, "mean_absolute_difference_in_changes_between_atoms_as_percent_of_their_mean_size": 7.5}, "PBEsol against HSE06": {"on_each_atom's_sign": {"agree": 3, "disagree": 0}, "on_each_pair's_order": {"agree": 2, "disagree": 0, "too_close_to_tell": 1}, "mean_difference": -0.0933, "mean_absolute_difference_as_percent_of_the_mean_size": 14.0, "mean_absolute_difference_in_changes_between_atoms_as_percent_of_their_mean_size": 17.5}}, "median minutes for one hole on 32 CPUs, with each functional starting from the last one's orbitals": {"PBEsol": 8.3, "r²SCAN": 7.8, "HSE06": 91.2}, "run_times": ["single points of the ground state in VASP, in PBEsol, then r²SCAN, then HSE06, 2 runs (260 atoms): 7,137 to 9,254 s each on 32 vCPUs (AMD EPYC).", "single points with a core hole in VASP, in PBEsol, then r²SCAN, then HSE06, 19 runs (260 atoms): 4,574 to 11,007 s each on 32 vCPUs (AMD EPYC, Intel Xeon)."]}